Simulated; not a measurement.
{"formula": "YbTe", "space_group": "Fm-3m", "property": "the optical frequencies, with the atoms that move in each", "method": {"name": "lattice dynamics at Γ, starting from the crystal as relaxed in optB88-vdW", "program": "VASP 6.6.1", "run_in": "optB88-vdW", "as_run": ["VASP calculated the vibrations at Γ from displacements in optB88-vdW, for the relaxed crystal."], "in_general": "The harmonic frequencies at the zone centre of the primitive cell are calculated in the ground state's own method and magnetic order, for a metal or an insulator. They leave out the longitudinal shift, anharmonicity and the rest of the zone, so they can't show that a crystal is stable. Against 15 or more crystals' measurements, r²SCAN's and HSE06's highest frequency was typically 2 or 3% off, more if soft. Our DFT code gives the force constants, or VASP the forces on displaced atoms, from which our own scripts take them. The scripts impose the crystal's symmetry and the acoustic sum rule, and find the modes."}, "notes": ["VASP calculated the vibrations at Γ from displacements in optB88-vdW, for the relaxed crystal."], "structure": {"cell": {"a": 6.274}, "sites": [["Yb", "4a", 0, 0, 0], ["Te", "4b", 0.5, 0.5, 0.5]], "relaxed_in": "optB88-vdW", "starting_structure": "a measured one from the Crystallography Open Database"}, "values": {"lowest_optical_vibration_at_Γ_in_cm⁻¹": 115, "highest_vibration_at_Γ_without_the_longitudinal_shift_in_cm⁻¹": 115}, "notes_on_the_results": {"notes": ["Optical vibrations at Γ in cm⁻¹: 115 (×3). Its kinetic energy is 58% Te and 42% Yb.", "Each element's frequency in cm⁻¹, if one of its atoms moved in every primitive cell, all in step, with the other atoms held, as a root mean square over sites and directions: Yb 75 and Te 87. The root mean square of all the frequencies at Γ, with the three acoustic ones as zero, is 81 cm⁻¹."]}, "run_times": {"this_calculation": ["VASP, optB88-vdW forces in one displaced cell for Γ phonons, 2 runs (2 atoms, 15×15×15 k-mesh): 86 to 89 s each on 16 vCPUs (Intel Xeon)."]}}